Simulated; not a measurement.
{"material": "amorphous Si₄₁Al₃₈Ca₂₁ oxynitride with 50% N", "nominal_atomic_percent": {"Al": 16.67, "Ca": 9.21, "N": 28.07, "O": 28.07, "Si": 17.98}, "how_its_cells_were_made": "The learned potential PET-MAD-S 1.6 cooled 6 melts of about 102 atoms (starting temperature 3600 to 4200 K) at 80 to 93 K/ps, with its pressure corrected to DFT's, to 45% of their starting temperature, and then to 300 K in a few ps. VASP, in r²SCAN+rVV10 without spin, then relaxed each glass's atoms and volume at 0 K. Springs kept the hot anions from pairing. So fast a quench leaves more disorder than a real glass has, and the composition may really crystallise or unmix.", "cell": "Number 4 of 6. One cell's values scatter about the glass's.", "atoms_in_the_cell": {"Al": 17, "Ca": 9, "N": 29, "O": 29, "Si": 19}, "structure": {"method": "A learned potential's quench, last relaxed in r²SCAN+rVV10 by our DFT code.", "cubic_cell_side_angstrom": 10.611, "positions_angstrom": {"Al": [[5.8, 3.02, 6.08], [0.08, 8.02, 9.6], [5.85, 6.72, 3.63], [6.26, 3.71, 8.94], [1.34, 0.01, 0.43], [3.15, 4.4, 9.04], [9.07, 10.58, 6.3], [6.93, 6.69, 8.16], [2.92, 7.44, 4.37], [10.57, 7.98, 5.42], [7.09, 0.78, 0.52], [6.84, 5.41, 0.74], [0.84, 3.18, 0.27], [1.79, 4.26, 6.84], [0.14, 8.11, 2.15], [4.53, 8.49, 6.99], [6.87, 1.26, 8.46]], "Ca": [[9.75, 1.28, 3.82], [8.92, 3.47, 6.15], [5.94, 0.41, 4.27], [7.39, 8.2, 1.31], [0.66, 1.69, 7.82], [4.85, 2.98, 1.33], [0.26, 4.59, 3.32], [2.08, 10.16, 5.17], [3.4, 1.35, 9.43]], "N": [[1.93, 1.5, 4.09], [8.83, 7.8, 5.03], [5.6, 7.01, 6.9], [2.84, 8.04, 6.13], [2.26, 4.05, 5.05], [7.2, 2.4, 10.08], [8.68, 1.31, 1.46], [3.15, 1.09, 1.33], [5.65, 6.41, 1.7], [9.16, 9.08, 2.56], [0.56, 0.34, 2.08], [9.71, 3.89, 0.37], [7.17, 3.85, 1.77], [8.08, 10.49, 4.75], [4.24, 5.96, 4.73], [8.08, 0.05, 7.9], [6.97, 8.24, 9.31], [2.98, 5.67, 7.47], [1.69, 7.76, 8.85], [0.1, 4.22, 7.51], [0.38, 6.35, 1.33], [2.07, 4.58, 10.53], [4.37, 1.95, 5.54], [7.24, 5.56, 4.21], [0.12, 9.12, 0.48], [4.31, 8.61, 8.82], [5.0, 9.09, 0.9], [3.05, 7.24, 0.54], [8.36, 5.96, 7.11]], "O": [[6.68, 2.97, 4.55], [8.29, 9.99, 0.04], [8.4, 6.27, 0.81], [9.87, 1.55, 6.14], [2.6, 9.9, 10.14], [1.03, 1.57, 10.08], [5.19, 4.39, 6.93], [7.01, 2.84, 7.45], [0.45, 6.85, 6.83], [2.68, 0.5, 7.22], [0.03, 9.64, 5.96], [2.52, 5.52, 2.63], [9.85, 5.44, 5.03], [1.22, 2.94, 1.98], [5.81, 0.85, 1.8], [4.01, 7.79, 3.08], [4.06, 10.25, 3.38], [10.04, 6.22, 9.36], [4.89, 10.02, 6.21], [5.99, 0.11, 9.81], [6.71, 5.34, 9.49], [9.01, 3.4, 3.69], [9.54, 8.65, 8.53], [6.69, 8.36, 3.55], [5.12, 1.37, 7.94], [1.14, 7.86, 3.89], [2.52, 3.1, 8.0], [3.97, 3.42, 3.38], [4.63, 3.64, 9.68]], "Si": [[9.79, 5.59, 0.32], [3.09, 2.55, 4.61], [9.98, 5.7, 7.68], [2.05, 7.15, 7.35], [1.8, 1.46, 2.43], [5.55, 9.12, 9.8], [4.41, 7.57, 1.52], [4.37, 10.57, 1.85], [8.45, 6.2, 5.3], [4.52, 5.8, 6.5], [9.61, 10.35, 1.37], [8.18, 8.99, 4.04], [2.04, 5.89, 0.98], [8.22, 9.41, 9.0], [3.29, 4.82, 3.9], [8.34, 2.88, 0.79], [2.93, 8.37, 9.77], [7.51, 3.99, 3.51], [4.19, 0.78, 6.76]]}}, "density": {"method": "The volume that VASP's r²SCAN+rVV10 gave after the learned potential's quench.", "known_error": "It was 4% from the measured density (root mean square) in 45 oxide glasses and dense films.", "g_per_cm3": 3.09}, "thermal_conductivity": {"method": "Calculated by the harmonic theory of Allen and Feldman, in r²SCAN+rVV10 without spin, by our plane-wave PAW DFT code. That relaxed the cell's atoms again at its volume, to 0.003 eV/Å, and found its force constants by perturbation theory, at 500 eV and Γ. They were interpolated to 4×4×4 wavevectors, with the long-ranged forces of the Born charges. A mode's diffusivity sums its couplings to the others by the heat flux, and we gave that sum's delta function a Gaussian's standard deviation of 1.5 meV, which is four spacings of the lower half of the modes. The modes have Bose–Einstein statistics, and the structure is frozen at every temperature. Anharmonicity, the long free paths of sound waves, any electrons' heat and a film's interfaces are left out.", "known_error": "It usually reads low, and it failed its check on films. For about 55 bulk oxide glasses at room temperature, it gave a median 0.8 of the measured value, and 0.65 to 1.1 for eight in ten. About a quarter of those were measured as diffusivities, which we multiplied by our own heat capacities. For 19 oxide and nitride films the median was 0.8 too, but that range was 0.5 to 1.6, and it predicted the changes between one laboratory's films no better than assuming none. In–Zn and In–Ga–Zn oxides read 0.45 to 0.75, and no oxide of Hf or Zr could be checked. Other temperatures are nearly unchecked, and the cold values can be much lower still, as Si₃N₄'s was at 100 K.", "cautions": ["Some of these results are doubtful; see the notes after them."], "at_300_k_w_per_m_k": 1.26, "along_x_y_and_z_at_300_k_w_per_m_k": [1.28, 1.27, 1.23], "by_temperature_w_per_m_k": {"100 K": 0.509, "150 K": 0.791, "200 K": 1.0, "250 K": 1.15, "300 K": 1.26, "400 K": 1.4, "500 K": 1.48, "600 K": 1.53}, "notes_on_the_results": {"cautions": ["In this cell, halving or doubling the Gaussian changes the value at 100 K by 10%."]}}, "dielectric_response": {"method": "Perturbation theory in r²SCAN+rVV10 by our DFT code, on a shifted 2×2×2 mesh, with the ions' part from the harmonic modes at Γ. One soft mode can dominate that part in a cell.", "known_error": "These weren't themselves checked against measurements. In 356 oxide cells both constants were a median 2% above those of a method in VASP, whose static constant erred by about 25% against measured oxides. That one was 1.6 to 1.8 times too high for five of nine films with much La or Zr, and only 0.4 to 0.6 of the four highest measured constants, those of Nb₂O₅, SrTa₂O₆, LaLuO₃ and a bismuth borate.", "electronic_dielectric_constant": 3.53, "static_dielectric_constant": 9.73, "mean_born_charges_e": {"Al": 2.75, "Ca": 2.4, "N": -2.35, "O": -2.05, "Si": 3.12}}, "run_times": ["r²SCAN+rVV10 relaxation, perturbation theory with a field and Allen–Feldman sums in our DFT code (103 atoms): 431 s on 16 vCPUs (AMD EPYC)."]}